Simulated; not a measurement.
{"formula": "Y3Ni4Zn2", "space_group": "C2/m", "property": "Bader charges", "method": {"name": "r²SCAN, with Bader's analysis of the density", "program": "our DFT code", "known_error": "In our tests on over 100 crystals, our DFT code's and VASP's mean charges of an element differed by 0.01 e in the median, and by about 0.3 e at most, in perchlorates, where our DFT code's match a calculation with all the electrons."}, "notes": ["Sites are numbered by element in the order of the structure's list, and are given only where an element's atoms differ by 0.05 e or more.", "A Bader charge is not an oxidation state: in a salt it's usually smaller, and in an alloy it also counts how the atoms share the space.", "Our own script averages the atoms' charges, and gives any maximum of the density on a bond between two like atoms of a non-metal or metalloid to those atoms.", "Electrons between the atoms, as in an electride, count as an atom's unless the density has a maximum there."], "structure": {"cell": {"a": 9.569, "b": 4.089, "c": 8.128, "beta": 98.43}, "sites": [["Y", "2a", 0, 0, 0], ["Y", "4i", 0.3757, 0, 0.6232], ["Ni", "4i", 0.0839, 0, 0.6332], ["Ni", "4i", 0.2672, 0, 0.9169], ["Zn", "4i", 0.3179, 0, 0.2218]], "relaxed_in": "r²SCAN", "starting_structure": "a calculated one from the Alexandria database"}, "values": {"mean_charges_e": {"Y": 1.56, "Ni": -0.98, "Zn": -0.37}, "charges_of_unlike_sites_e": {"Y1": 1.63, "Y2": 1.53, "Ni1": -1.12, "Ni2": -0.85}, "mean_basin_volumes_Å3": {"Y": 16.3, "Ni": 18.5, "Zn": 17.3}}, "ground_state": {"method": "r²SCAN", "program": "our DFT code", "energy_above_hull_meV_per_atom": 15, "magnetic_order": "none"}, "run_times": {"this_property": ["Our DFT code, r²SCAN single point with Bader charges (9 atoms, 576 k-points): 17 s on 16 vCPUs (AMD EPYC)."]}}